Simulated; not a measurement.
{"formula": "MgPd5Zn4", "space_group": "P4/mmm", "property": "relaxed structure and formation energy", "method": {"name": "r²SCAN", "program": "dft", "known_error": "On alloys and other crystals with few anions or none in our tests, it missed measured formation enthalpies by 0.05 eV per atom and volumes by 1.5% on average. Its competing phases and elements may have used any of our builds. Put on one zero, their energies agreed within 0.13 meV per atom in nine of ten, but about one magnetic run in fifty ended in another state."}, "notes": ["A learned potential took the relaxation's first steps, and DFT finished it. No distortion of lower symmetry was looked for, except any that an order of spins or orbitals brings, so the crystal may be unstable against one.", "The hull is built from a list of measured and predicted phases of these elements, in the same method. Most of those were relaxed by a learned potential and then loosely by DFT, which in a few left the potential's cell as it was.", "In our tests the cohesive energies of 22 transition metals missed by 0.4 eV per atom on average, and a compound carries its elements' errors in proportion.", "The states at the Fermi level are averaged over about 0.1 eV.", "A label such as Pd1 counts that element's sites, in the structure's order.", "The formation energy is relative to hcp Mg, fcc Pd (ferromagnetic in r²SCAN, unlike the real metal; the moments lower that metal by about 10 meV per Pd atom) and hcp Zn."], "caution": "Some of these results are doubtful; see the notes after them.", "values": {"formation_energy_eV_per_atom": -0.619, "energy_above_hull_meV_per_atom": 7, "cohesive_energy_eV_per_atom": 3.43, "band_gap_eV": 0.0, "states_at_fermi_level_per_eV_per_atom": 0.23, "unenhanced_sommerfeld_coefficient_mJ_per_K2_per_mol_of_atoms": 0.53, "density_g_per_cm3": 9.52, "volume_Å3_per_atom": 14.26, "magnetic_order": "none", "dimensions_of_bonding": 3, "is_polar": false, "nearest_neighbours_Å": {"Pd–Zn": 2.62, "Mg–Pd": 2.76}, "neighbours": {"Mg": "8 Pd at 2.76 Å and 4 Mg at 2.92 Å [cuboctahedron]", "Pd1": "8 Zn at 2.64 Å and 4 Pd at 2.92 Å", "Pd2": "4 Zn at 2.62 Å, 4 Mg at 2.76 Å and 4 Pd at 2.92 Å", "Pd3": "8 Zn at 2.64 Å and 4 Pd at 2.92 Å", "Zn1": "8 Pd (4 at 2.62 and 4 at 2.64 Å) and 4 Zn at 2.92 Å", "Zn2": "8 Pd at 2.64 Å and 4 Zn at 2.92 Å"}, "shortest_distances_of_other_pairs_Å": {"Mg–Zn": 3.43}, "lowest_mixture_of_other_formulas": [{"formula": "MgPd4Zn3", "space_group": "P4/mmm", "share_of_atoms": 0.8, "formation_energy_eV_per_atom": -0.634, "structure_is_from": "Alexandria"}, {"formula": "PdZn", "space_group": "P4/mmm", "share_of_atoms": 0.2, "formation_energy_eV_per_atom": -0.596, "structure_is_from": "the Materials Project"}], "energy_above_that_mixture_meV_per_atom": 7}, "structure": {"cell": {"a": 2.923, "c": 16.694}, "sites": [["Mg", "1a", 0, 0, 0], ["Pd", "1d", 0.5, 0.5, 0.5], ["Pd", "2h", 0.5, 0.5, 0.1091], ["Pd", "2h", 0.5, 0.5, 0.304], ["Zn", "2g", 0, 0, 0.2054], ["Zn", "2g", 0, 0, 0.402]], "relaxed_in": "r²SCAN", "before_relaxation": {"source": "a calculated one from the Alexandria database", "space_group": "P4/mmm", "cell": {"a": 3.147, "c": 14.876}, "sites": [["Mg", "1a", 0, 0, 0], ["Pd", "1d", 0.5, 0.5, 0.5], ["Pd", "2h", 0.5, 0.5, 0.1059], ["Pd", "2h", 0.5, 0.5, 0.3027], ["Zn", "2g", 0, 0, 0.2037], ["Zn", "2g", 0, 0, 0.4012]]}}, "notes_on_the_results": {"notes": ["The crystal's relaxation moved far from the starting structure.", "Another structure of this formula, one from Alexandria in space group P4/mmm too, with much the same sites, lies 6 meV per atom above the crystal.", "No lower state came from starting with parallel spins."]}, "run_times": {"relaxation_and_ground_state": ["The learned potential PET-MAD, first guess at the structure, which DFT may not use (10 atoms): 13 s on 4 vCPUs (AMD EPYC).", "r²SCAN single point, 5 runs (10 atoms): from 10 s (288 k-points, light settings) to 20 s (576 k-points) on 4 vCPUs (AMD EPYC), summing to 76 s.", "r²SCAN relaxation, 3 runs (10 atoms): from 10 s (324 k-points, 4 steps) to 16 s (288 k-points, 10 steps) on 16 vCPUs (AMD EPYC), summing to 37 s.", "r²SCAN single point with band energies (10 atoms, 507 k-points, bands at 169 k-points): 12 s on 16 vCPUs (AMD EPYC).", "Together these used 19 vCPU-minutes."]}}